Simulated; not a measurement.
{"formula": "Ta2AlC", "space_group": "P6_3/mmc", "property": "formation and cohesive energy", "units": {"formation energy": "eV per atom", "cohesive energy": "eV per atom"}, "notes": ["These energies are for 0 K, without zero-point motion, and without spin–orbit coupling unless their method names it.", "The starting structure is a calculated one from the Materials Project, with 8 atoms in the primitive cell.", "A method without structure_from relaxed the crystal itself. Its time sums all of its runs on this crystal, with any search of magnetic orders. A method with structure_from starts from that ground state, whose runs its time leaves out, and so does one with relaxed_again_from, which then relaxes the crystal by its own method. Runs on elements and free atoms, which many crystals share, are mostly left out too. Machines differ, so like runs' times can differ severalfold. K-points are counted before symmetry."], "calculated": {"the local density approximation": [{"method": "LDA", "program": "our DFT code", "notes": ["Its PAW files were made for PBE, and in tests two programs' LDA formation energies typically differed by 0.01 eV per atom, and by 0.02 in oxides."], "values": {"formation energy": -0.583}, "vCPU_hours": 0.05, "longest_run": "Our DFT code, LDA relaxation (8 atoms, 1,024 k-points, 4 steps): 11 s on 4 vCPUs (AMD EPYC)"}], "GGAs": [{"method": "BLYP", "program": "our DFT code", "values": {"formation energy": -0.483}, "vCPU_hours": 0.046, "longest_run": "Our DFT code, BLYP relaxation (8 atoms, 1,024 k-points, 4 steps): 8 s on 4 vCPUs (AMD EPYC)"}, {"method": "PBE", "program": "our DFT code", "values": {"formation energy": -0.536}, "vCPU_hours": 0.043, "longest_run": "Our DFT code, PBE relaxation (8 atoms, 1,024 k-points, 4 steps): 7 s on 4 vCPUs (AMD EPYC)"}, {"method": "PBEsol", "program": "our DFT code", "values": {"formation energy": -0.579}, "vCPU_hours": 0.044, "longest_run": "Our DFT code, PBEsol relaxation (8 atoms, 432 k-points, 6 steps): 8 s on 4 vCPUs (AMD EPYC)"}, {"method": "revPBE", "program": "our DFT code", "values": {"formation energy": -0.521}, "vCPU_hours": 0.044, "longest_run": "Our DFT code, revPBE relaxation (8 atoms, 1,024 k-points, 4 steps): 8 s on 4 vCPUs (AMD EPYC)"}, {"method": "RPBE", "program": "our DFT code", "values": {"formation energy": -0.516}, "vCPU_hours": 0.054, "longest_run": "Our DFT code, RPBE relaxation (8 atoms, 1,024 k-points, 4 steps): 16 s on 4 vCPUs (AMD EPYC)"}], "GGAs with dispersion forces": [{"method": "BEEF-vdW", "program": "VASP 6.6.1", "values": {"formation energy": -0.519}}, {"method": "optB86b-vdW", "program": "VASP 6.6.1", "values": {"formation energy": -0.566}}, {"method": "optB88-vdW", "program": "VASP 6.6.1", "values": {"formation energy": -0.548}}, {"method": "PBE+D3", "program": "our DFT code", "values": {"formation energy": -0.551}, "vCPU_hours": 0.046, "longest_run": "Our DFT code, PBE+D3 relaxation (8 atoms, 432 k-points, 6 steps): 7 s on 4 vCPUs (AMD EPYC)"}, {"method": "rev-vdW-DF2", "program": "VASP 6.6.1", "values": {"formation energy": -0.562}}, {"method": "revPBE+D3", "program": "our DFT code", "values": {"formation energy": -0.559}, "vCPU_hours": 0.044, "longest_run": "Our DFT code, revPBE+D3 relaxation (8 atoms, 1,024 k-points, 4 steps): 7 s on 4 vCPUs (AMD EPYC)"}, {"method": "rVV10", "program": "VASP 6.6.1", "values": {"formation energy": -0.461}}, {"method": "vdW-DF-cx", "program": "VASP 6.6.1", "values": {"formation energy": -0.58}}, {"method": "vdW-DF2", "program": "VASP 6.6.1", "values": {"formation energy": -0.424}}, {"method": "vdW-DF3-opt2", "program": "VASP 6.6.1", "values": {"formation energy": -0.565}}], "meta-GGAs": [{"method": "LAK", "program": "VASP 6.6.1", "values": {"formation energy": -0.558}}, {"method": "MS2", "program": "VASP 6.6.1", "values": {"formation energy": -0.523}}, {"method": "OFR2", "program": "VASP 6.6.1", "notes": ["In our tests this functional took one or more elements, which it isn't run on, to energies that seem too low by over 0.1 eV per atom. A compound could do the same."], "values": {"formation energy": -0.57}}, {"method": "revTPSS", "program": "VASP 6.6.1", "notes": ["In our tests this functional took one or more elements, which it isn't run on, to energies that seem too low by over 0.1 eV per atom. A compound could do the same."], "values": {"formation energy": -0.587}}, {"method": "r²SCAN", "program": "our DFT code", "values": {"formation energy": -0.594, "cohesive energy": 7.37}, "vCPU_hours": 0.094, "longest_run": "Our DFT code, r²SCAN single point with density of states (8 atoms, 300 k-points, 2,400-point k-mesh for the density of states): 21 s on 4 vCPUs (Intel Xeon)"}, {"method": "r²SCAN", "program": "VASP 6.6.1", "values": {"formation energy": -0.589, "cohesive energy": 7.34}}, {"method": "r²SCAN+D3", "program": "our DFT code", "values": {"formation energy": -0.598}, "vCPU_hours": 0.082, "longest_run": "Our DFT code, r²SCAN+D3 single point (8 atoms, 432 k-points, spin-polarised, light settings): 14 s on 4 vCPUs (AMD EPYC)"}, {"method": "r²SCAN+D4", "program": "our DFT code", "values": {"formation energy": -0.597}, "vCPU_hours": 0.1, "longest_run": "Our DFT code, r²SCAN+D4 single point (8 atoms, 432 k-points, spin-polarised, light settings): 15 s on 4 vCPUs (AMD EPYC)"}, {"method": "r²SCAN+rVV10", "program": "our DFT code", "values": {"formation energy": -0.602, "cohesive energy": 7.63}, "vCPU_hours": 0.14, "longest_run": "Our DFT code, r²SCAN+rVV10 single point (8 atoms, 432 k-points, spin-polarised, light settings): 15 s on 4 vCPUs (AMD EPYC)"}, {"method": "r²SCAN-L", "program": "VASP 6.6.1", "notes": ["In our tests this functional took one or more elements, which it isn't run on, to energies that seem too low by over 0.1 eV per atom. A compound could do the same."], "values": {"formation energy": -0.535}}, {"method": "SCAN", "program": "VASP 6.6.1", "values": {"formation energy": -0.534}}, {"method": "r²SCAN+rVV10, corrected for spin–orbit coupling", "program": "our DFT code", "structure_from": "r²SCAN+rVV10", "spin_orbit_shift_from": {"formation energy": "r²SCAN+rVV10+SOC in our DFT code"}, "values": {"formation energy": -0.605}, "vCPU_hours": 0.053, "longest_run": "Our DFT code, r²SCAN+rVV10+SOC single point with density of states (8 atoms, 300 k-points, 2,400-point k-mesh for the density of states): 12 s on 16 vCPUs (AMD EPYC)"}, {"method": "r²SCAN, corrected for spin–orbit coupling", "program": "our DFT code", "structure_from": "r²SCAN", "spin_orbit_shift_from": {"formation energy": "r²SCAN+SOC in our DFT code"}, "values": {"formation energy": -0.597}, "vCPU_hours": 0.044, "longest_run": "Our DFT code, r²SCAN+SOC single point with density of states (8 atoms, 300 k-points, 2,400-point k-mesh for the density of states): 10 s on 16 vCPUs (AMD EPYC)"}], "hybrid functionals": [{"method": "B3LYP", "program": "our DFT code", "values": {"formation energy": -0.59}, "vCPU_hours": 0.98, "longest_run": "Our DFT code, B3LYP relaxation (8 atoms, 128 k-points, 6 steps): 93 s on 16 vCPUs (AMD EPYC)"}, {"method": "HSE06", "program": "our DFT code", "values": {"formation energy": -0.648}, "vCPU_hours": 1.1, "longest_run": "Our DFT code, HSE06 relaxation (8 atoms, 128 k-points, 5 steps): 2.2 min on 16 vCPUs (AMD EPYC)"}, {"method": "HSE06+D3", "program": "our DFT code", "values": {"formation energy": -0.653}, "vCPU_hours": 0.98, "longest_run": "Our DFT code, HSE06+D3 relaxation (8 atoms, 128 k-points, 7 steps): 1.7 min on 16 vCPUs (Intel Xeon)"}, {"method": "HSEsol", "program": "our DFT code", "values": {"formation energy": -0.672}, "vCPU_hours": 0.61, "longest_run": "Our DFT code, HSEsol relaxation (8 atoms, 128 k-points, 5 steps): 49 s on 16 vCPUs (AMD EPYC)"}, {"method": "PBE0", "program": "our DFT code", "values": {"formation energy": -0.665}, "vCPU_hours": 1.2, "longest_run": "Our DFT code, PBE0 single point (8 atoms, 128 k-points, spin-polarised): 1.7 min on 16 vCPUs (AMD EPYC)"}, {"method": "r²SCAN0", "program": "our DFT code", "values": {"formation energy": -0.687}, "vCPU_hours": 0.99, "longest_run": "Our DFT code, r²SCAN0 single point (8 atoms, 128 k-points, spin-polarised): 80 s on 16 vCPUs (AMD EPYC)"}, {"method": "r²SCANh", "program": "our DFT code", "values": {"formation energy": -0.632}, "vCPU_hours": 1.2, "longest_run": "Our DFT code, r²SCANh relaxation (8 atoms, 128 k-points, 6 steps): 95 s on 16 vCPUs (Intel Xeon)"}, {"method": "HSE06, corrected for spin–orbit coupling", "program": "our DFT code", "structure_from": "HSE06", "spin_orbit_shift_from": {"formation energy": "r²SCAN+SOC in our DFT code"}, "values": {"formation energy": -0.651}, "vCPU_hours": 0.058, "longest_run": "Our DFT code, r²SCAN+SOC single point with density of states (8 atoms, 300 k-points, 2,400-point k-mesh for the density of states): 13 s on 16 vCPUs (AMD EPYC)"}]}, "without_a_value": [{"methods": ["AM05 in VASP"], "why": "It ran, and gave no value of this that we count. Its report says: Elemental C couldn't be calculated in AM05, so there is no formation energy."}]}